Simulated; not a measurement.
{"formula": "Sr3Ti2O7", "space_group": "I4/mmm", "property": "infrared spectrum", "method": {"name": "r²SCAN, from the harmonic vibrations at Γ and the Born charges", "program": "dft", "known_error": "In our tests of r²SCAN on 200 measured infrared and Raman lines of 41 crystals, half of the frequencies were within 1.6% and nine in ten within 7%, soft ones worst, but no intensity was compared with a measurement."}, "notes": ["By symmetry, the optical modes are 4A1g + B1g + 5Eg, seen in Raman spectra alone; 5A2u + 6Eu, seen in infrared spectra alone; and B2u, seen in neither.", "The lines are at their harmonic, transverse frequencies. Stability away from Γ wasn't calculated. Only some are described one by one, mostly the strongest. Intensities are areas, averaged over directions and for a mole of the formula as it's written. A relative one has the largest as 100, and is null where symmetry forbids the line. Brackets give the direction of the field that is absorbed. Only the main shares of the kinetic energy are given. A line with no motion named may still stretch bonds.", "The remaining notes are on the crystal's structure and ground state.", "The gap in r²SCAN is typically 20 to 30% too narrow, by our tests."], "caution": "Some of these results are doubtful; see the notes after them.", "values": {"infrared_active_lines": 11, "strongest_line_cm-1": 93, "its_intensity_km_per_mol": 5760, "total_intensity_km_per_mol": 19792, "highest_polar_longitudinal_frequency_cm-1": 742, "lines": [{"frequency_cm-1": 85, "symmetry": "Eg", "relative_intensity": null, "raman_active": true, "kinetic_energy": "Sr 67%, Ti 30%"}, {"frequency_cm-1": 93, "symmetry": "Eu (⊥ c)", "relative_intensity": 100, "raman_active": false, "kinetic_energy": "Sr 54%, O 37%"}, {"frequency_cm-1": 113, "symmetry": "Eu (⊥ c)", "relative_intensity": 89, "raman_active": false, "kinetic_energy": "Sr 57%, O 38%"}, {"frequency_cm-1": 175, "symmetry": "Eu (⊥ c)", "relative_intensity": 16, "raman_active": false, "kinetic_energy": "Ti 65%, Sr 32%"}, {"frequency_cm-1": 194, "symmetry": "A2u (∥ c)", "relative_intensity": 16, "raman_active": false, "kinetic_energy": "Sr 49%, O 39%"}, {"frequency_cm-1": 237, "symmetry": "Eu (⊥ c)", "relative_intensity": 3, "raman_active": false, "kinetic_energy": "O 99%"}, {"frequency_cm-1": 307, "symmetry": "A2u (∥ c)", "relative_intensity": 74, "raman_active": false, "kinetic_energy": "Ti 59%, O 40%", "motion": "stretches Ti–O"}, {"frequency_cm-1": 498, "symmetry": "A2u (∥ c)", "relative_intensity": 7, "raman_active": false, "kinetic_energy": "O 97%"}, {"frequency_cm-1": 540, "symmetry": "Eu (⊥ c)", "relative_intensity": 37, "raman_active": false, "kinetic_energy": "O 100%", "motion": "stretches Ti–O"}, {"frequency_cm-1": 689, "symmetry": "A2u (∥ c)", "relative_intensity": 2, "raman_active": false, "kinetic_energy": "O 98%", "motion": "stretches Ti–O"}], "all_absorbing_lines_cm-1": [93, 113, 166, 175, 194, 237, 299, 307, 498, 540, 689], "their_relative_intensities": [100, 89, 0, 16, 16, 3, 0, 74, 7, 37, 2]}, "structure": {"cell": {"a": 3.903, "c": 20.343}, "sites": [["Sr", "2a", 0, 0, 0], ["Sr", "4e", 0, 0, 0.1843], ["Ti", "4e", 0, 0, 0.4024], ["O", "2b", 0, 0, 0.5], ["O", "4e", 0, 0, 0.3065], ["O", "8g", 0, 0.5, 0.0961]], "relaxed_in": "r²SCAN", "starting_structure": "a measured one from the Crystallography Open Database"}, "ground_state": {"method": "r²SCAN", "program": "dft", "energy_above_hull_meV_per_atom": 0, "magnetic_order": "none"}, "notes_on_the_results": {"notes": ["The second strongest line, at 113 cm⁻¹, is 89% as strong as the strongest, so a small error could make them change places.", "The Born charges, as means over directions and each element's atoms, are 2.49 for Sr, 6.54 for Ti and −2.94 for O."]}, "run_times": {"this_property": ["r²SCAN DFPT Γ-point phonons, permittivity and Born charges with their ground state (12 atoms, 100 k-points, 240-point k-mesh for the field's response in a reduced basis): 6.0 min on 16 vCPUs (AMD EPYC)."]}}